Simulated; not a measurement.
{"formula": "RbNaB2Cl8", "space_group": "R-3m", "property": "refractive index and optical absorption", "method": {"name": "r²SCAN+rVV10 by independent particles, moved to HSE06's gap, without excitons, local fields, phonons or spin–orbit coupling", "program": "dft", "known_error": "In our tests on 54 crystals with direct gaps over 1.2 eV, it missed the refractive index measured below the gap by 3% on average, while Abbe numbers were about a quarter too high, and absorption near the edge was often only half the measured."}, "notes": ["The onsets rest on HSE06's gap, which is too narrow in such halides, and leave out excitons, which lower a real edge and so take back part of that error. In our tests on five, that gap lay from 1.5 eV under the measured edge of absorption to 0.3 above it.", "Coordinates of k are in the reciprocal axes of the conventional cell.", "The remaining notes are on the crystal's structure and ground state.", "The gap of a halide in r²SCAN+rVV10 is typically 25 to 35% too narrow, by our tests."], "caution": "The crystal's structure or ground state is in some doubt; see the notes after the results.", "values": {"refractive_index_at_long_wavelengths": 1.67, "electronic_permittivity": 2.79, "refractive_index_at_589_nm": 1.69, "birefringence_at_long_wavelengths": 0.002, "birefringence_at_589_nm": 0.002, "abbe_number": 56, "onset_of_direct_absorption_at_1_per_μm_eV": 7.46, "onset_above_band_gap_eV": 0.51, "onset_of_direct_absorption_at_10_per_μm_eV": 7.82, "direct_absorption_at_589_nm_per_μm": 0, "efficiency_of_an_ideal_solar_cell_0.5_μm_thick_by_direct_absorption_percent": 0.0}, "structure": {"cell": {"a": 6.45, "c": 23.567}, "sites": [["Rb", "3a", 0, 0, 0], ["Na", "3b", 0, 0, 0.5], ["B", "6c", 0, 0, 0.2301], ["Cl", "6c", 0, 0, 0.1524], ["Cl", "18h", 0.1564, 0.8436, 0.258]], "relaxed_in": "r²SCAN+rVV10", "starting_structure": "a calculated one, made by putting other elements into a structure from the Materials Project or the Crystallography Open Database and relaxing it with the learned potential PET-OMat"}, "ground_state": {"method": "r²SCAN+rVV10", "program": "dft", "energy_above_hull_meV_per_atom": 12, "magnetic_order": "none"}, "notes_on_the_results": {"notes": ["Every transition is moved up by 1.02 eV, which makes the least direct gap 6.98 eV, as in HSE06. The band gap in HSE06 is 6.95 eV, and without phonons nothing is absorbed between the two.", "The transition across r²SCAN+rVV10's least direct gap, at a point near k = (0.02, 0, 0.74), is weak: its Kane energy 2|p|²/m is 0.02 eV, as a mean over polarisations (0.02 across c and 0.00 along c). That is summed over the 3 transitions within about 0.03 eV of the lowest. The first transition at that point whose mean Kane energy is 1 eV or more lies 0.91 eV higher.", "Direct absorption that is under 1 per μm, but can still matter in a thick piece, begins at the least direct gap of 6.98 eV.", "The polarisations' onsets lie close together: their spread, from where one reaches 1 per μm to where all do, is 0.02 eV.", "Up to 14 eV, the mean ε₂, smoothed by 0.1 eV, has peaks of 5.3 at 11.4 eV and 5.7 at 12.8 eV.", "The remaining notes are on the crystal's structure and ground state.", "The crystal lies 12 meV per atom above another structure of this formula, one from Alexandria in space group R-3."]}, "run_times": {"this_property": ["HSE06 single point with band energies (12 atoms, 25 k-points, bands at 6 k-points): 27 s on 16 vCPUs (Intel Xeon).", "r²SCAN+rVV10 single point with independent-particle optics (12 atoms, 108 k-points, 97 bands, k·p interpolation between the k-points): 98 s on 4 vCPUs (Intel Xeon).", "r²SCAN+rVV10 single point with independent-particle optics (12 atoms, 108 k-points, 1 k-point for the optics, 34 empty bands): 52 s on 4 vCPUs (Intel Xeon).", "Together these used 17 vCPU-minutes."]}}